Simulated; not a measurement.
{"material": "amorphous Si₀.₈Nb₀.₂O₂.₁ on Si", "family": "amorphous insulators on silicon, germanium and other cubic channels", "design": {"channel": "Si", "host": "Si", "guest": "Nb", "share": 0.2, "nitrogen": 0}, "what": "one periodic stack of amorphous Si₀.₈Nb₀.₂O₂.₁ and Si(001), with two interfaces", "formula": "Nb8O100Si120", "method": "A stack is periodic, with two abrupt interfaces on Si(001), and has no native oxide, interlayer, hydrogen or fixed charge. The insulator has just enough extra anions to take the electrons of the faces' cut bonds. The insulator was melted and quenched between the faces by the learned potential PET-MAD, with every mass set to 25 u, under restraints that keep the channel whole, its back bonds free of anions, the anions apart and the film unpolarised. Then r²SCAN relaxed it for up to about eight steps at one k-point, with the channel's inner planes held, and lined up the two sides by the potentials at their atoms. The insulator's edges are medians over 6 cells of the glass alone, which PET-MAD quenched and r²SCAN relaxed. They are from PBE0 with 1/ε∞ of exact exchange, in one snapshot of PET-MAD's zero-point and 300 K vibrations. The channel's edges are HSE06's at r²SCAN's lattice, with the valence edge raised as spin–orbit coupling raises r²SCAN's. The code is our DFT code, but for the channel's lattice and spin–orbit shift and the glass's ε∞, which are VASP's.", "check_against_measurements": {"summary": "This method failed its check, against internal photoemission from one group on 12 channels and photoemission from seven groups on silicon. Between channels, a change in the insulator's conduction edge over the channel's valence edge was 0.68 eV off (root mean square), where 0.5 was allowed and predicting no change gives 0.70. A change of insulator was 0.69 eV off for electrons, against 0.64, and 0.87 for holes, against 0.92. Without silica, both were about twice as far off as predicting no change. Against internal photoemission, the conduction edges of insulators other than silica lay 0.5 eV too low on silicon, on average, and 0.5 eV too high on germanium. Barriers for holes were 0.7 eV too high on average, and Al₂O₃'s and HfO₂'s on silicon 0.9 to 2.3 eV too high. Nine of the alloy channels weren't compared, SiGe among them. The channel's gap, which the barrier for electrons subtracts, is unchecked, as are the density, the permittivity and the bonds.", "properties": {}}, "caveats": ["The potential feels no long-range field, and it sets where the ions near the interface end up, and so the interface's dipole. Melting eight pairs again in r²SCAN moved their mean barriers by up to 0.7 eV, and the standard errors leave that out.", "A stack has a gap if r²SCAN gives it over 0.3 eV at its one k-point. The others are averaged in, and the mean is unsound if they are the majority.", "By our own rule, a cell is partly crystallised if its cations' strongest Bragg peak is over half a perfect crystal's. Glassy ones have 0.15 to 0.4 of it, and some lie between.", "The hybrid's gaps of these glasses can miss those of real films by about 2 eV either way. Silica's is 9.9 eV against a measured 8.9 (Afanas'ev and Stesmans, 2000)."], "against_photoemission": "This very pair wasn't compared. In the check's SiO₂ on Si, the insulator's conduction edge over the channel's valence edge is 0.11 eV below the median of 3 series of measurements (whose values span 0.2 eV), and the barrier for holes is 1.13 eV above the median of 5 series of measurements (whose values span 0.5 eV). This design may miss by another amount.", "this_stack": {"electron_barrier_ev": null, "hole_barrier_ev": null, "r2scan_gap_at_one_k_point_ev": 0.06}, "mean_of_all_stacks": {"electron_barrier_ev": null, "hole_barrier_ev": null, "percent_with_a_gap": 40.0}, "partly_crystallised": false, "strongest_bragg_peak_of_the_cations": 0.29, "mean_atom_of_the_channel_faces": {"bonds_to_insulator_anions": 2.0, "bonds_to_insulator_cations": 0.0, "bonds_along_the_face": 0.0, "share_with_under_four_bonds": 0.0}, "largest_force_left_ev_angstrom": 0.117, "quench_ps": 13.8, "structure_from_learned_potential": {"lattice_angstrom": [[10.88, 0.0, 0.0], [0.0, 10.88, 0.0], [0.0, 0.0, 33.724]], "sites_fractional": [["Si", 0.0229, 0.0176, 0.4013], ["Si", 0.2208, 0.2303, 0.4032], ["Si", 0.995, 0.4714, 0.4007], ["Si", 0.2584, 0.7648, 0.4117], ["Si", 0.4769, 0.9665, 0.4075], ["Si", 0.7661, 0.2904, 0.4051], ["Si", 0.5296, 0.5197, 0.399], ["Si", 0.7339, 0.7265, 0.4022], ["Si", 0.1231, 0.3632, 0.3581], ["Si", 0.3787, 0.1241, 0.3681], ["Si", 0.1291, 0.8713, 0.3641], ["Si", 0.366, 0.6225, 0.3679], ["Si", 0.6326, 0.381, 0.3584], ["Si", 0.867, 0.127, 0.3674], ["Si", 0.6227, 0.8711, 0.3644], ["Si", 0.8833, 0.6229, 0.364], ["Si", 0.991, 0.2422, 0.3217], ["Si", 0.2548, 0.0008, 0.3243], ["Si", 0.0019, 0.751, 0.3233], ["Si", 0.2501, 0.499, 0.3235], ["Si", 0.4994, 0.2481, 0.3242], ["Si", 0.7474, 0.0003, 0.3248], ["Si", 0.4937, 0.7465, 0.3243], ["Si", 0.758, 0.506, 0.3208], ["Si", 0.125, 0.125, 0.2823], ["Si", 0.375, 0.375, 0.2823], ["Si", 0.125, 0.625, 0.2823], ["Si", 0.375, 0.875, 0.2823], ["Si", 0.625, 0.125, 0.2823], ["Si", 0.875, 0.375, 0.2823], ["Si", 0.625, 0.625, 0.2823], ["Si", 0.875, 0.875, 0.2823], ["Si", 0.0, 0.0, 0.242], ["Si", 0.25, 0.25, 0.242], ["Si", 0.0, 0.5, 0.242], ["Si", 0.25, 0.75, 0.242], ["Si", 0.5, 0.0, 0.242], ["Si", 0.75, 0.25, 0.242], ["Si", 0.5, 0.5, 0.242], ["Si", 0.75, 0.75, 0.242], ["Si", 0.125, 0.375, 0.2016], ["Si", 0.375, 0.125, 0.2016], ["Si", 0.125, 0.875, 0.2016], ["Si", 0.375, 0.625, 0.2016], ["Si", 0.625, 0.375, 0.2016], ["Si", 0.875, 0.125, 0.2016], ["Si", 0.625, 0.875, 0.2016], ["Si", 0.875, 0.625, 0.2016], ["Si", 0.0, 0.25, 0.1613], ["Si", 0.25, 0.0, 0.1613], ["Si", 0.0, 0.75, 0.1613], ["Si", 0.25, 0.5, 0.1613], ["Si", 0.5, 0.25, 0.1613], ["Si", 0.75, 0.0, 0.1613], ["Si", 0.5, 0.75, 0.1613], ["Si", 0.75, 0.5, 0.1613], ["Si", 0.125, 0.125, 0.121], ["Si", 0.375, 0.375, 0.121], ["Si", 0.125, 0.625, 0.121], ["Si", 0.375, 0.875, 0.121], ["Si", 0.625, 0.125, 0.121], ["Si", 0.875, 0.375, 0.121], ["Si", 0.625, 0.625, 0.121], ["Si", 0.875, 0.875, 0.121], ["Si", 0.9979, 0.9995, 0.0808], ["Si", 0.2475, 0.2531, 0.0801], ["Si", 0.9942, 0.5029, 0.0808], ["Si", 0.2499, 0.7503, 0.0813], ["Si", 0.4953, 0.005, 0.0816], ["Si", 0.7472, 0.2522, 0.0828], ["Si", 0.4981, 0.5022, 0.0793], ["Si", 0.7492, 0.7495, 0.0787], ["Si", 0.1125, 0.3713, 0.0411], ["Si", 0.3732, 0.1304, 0.0397], ["Si", 0.1255, 0.8761, 0.0415], ["Si", 0.3683, 0.6247, 0.039], ["Si", 0.6262, 0.3732, 0.0412], ["Si", 0.8653, 0.1234, 0.0435], ["Si", 0.6169, 0.8787, 0.0418], ["Si", 0.8748, 0.6246, 0.0367], ["Si", 0.9701, 0.2558, 0.0019], ["Si", 0.2606, 0.9899, 0.0013], ["Si", 0.0288, 0.7328, 0.0002], ["Si", 0.2167, 0.5141, 0.0025], ["Si", 0.523, 0.2314, 0.0007], ["Si", 0.7221, 0.0228, 0.0031], ["Si", 0.466, 0.7842, 0.0032], ["Si", 0.7718, 0.4672, 0.0001], ["O", 0.3615, 0.8845, 0.9904], ["O", 0.1701, 0.2411, 0.9133], ["O", 0.9754, 0.6911, 0.6875], ["O", 0.2078, 0.0459, 0.9599], ["O", 0.3062, 0.5011, 0.6919], ["O", 0.9768, 0.9436, 0.4403], ["O", 0.1372, 0.4695, 0.8863], ["Si", 0.9056, 0.8444, 0.467], ["O", 0.343, 0.6503, 0.7517], ["O", 0.4318, 0.5773, 0.615], ["O", 0.4488, 0.5359, 0.9411], ["O", 0.6553, 0.9371, 0.7617], ["Nb", 0.5234, 0.9067, 0.5049], ["O", 0.9817, 0.5489, 0.8322], ["O", 0.1672, 0.7735, 0.5384], ["O", 0.6915, 0.285, 0.4476], ["Nb", 0.2017, 0.2035, 0.7909], ["O", 0.403, 0.2481, 0.6743], ["O", 0.7738, 0.7243, 0.952], ["O", 0.77, 0.1467, 0.7765], ["O", 0.6305, 0.9923, 0.5283], ["Si", 0.5339, 0.4854, 0.596], ["Si", 0.1343, 0.7002, 0.4968], ["Si", 0.7803, 0.0667, 0.6164], ["O", 0.5399, 0.203, 0.7594], ["O", 0.5933, 0.7502, 0.6261], ["Si", 0.8521, 0.8468, 0.943], ["O", 0.4984, 0.4337, 0.4372], ["Si", 0.5042, 0.1954, 0.8071], ["O", 0.622, 0.431, 0.6304], ["Nb", 0.6945, 0.2695, 0.7438], ["O", 0.373, 0.8159, 0.6119], ["O", 0.2465, 0.1691, 0.7371], ["O", 0.1482, 0.5598, 0.5085], ["O", 0.523, 0.9855, 0.4536], ["O", 0.2774, 0.3417, 0.5224], ["O", 0.3531, 0.7419, 0.823], ["Si", 0.7342, 0.6083, 0.925], ["Si", 0.4531, 0.7118, 0.6334], ["Si", 0.6003, 0.4561, 0.8084], ["O", 0.1059, 0.3499, 0.7013], ["Nb", 0.152, 0.3978, 0.4831], ["Si", 0.5732, 0.588, 0.5185], ["Si", 0.4151, 0.3817, 0.529], ["O", 0.7253, 0.5057, 0.8294], ["O", 0.0425, 0.9148, 0.6738], ["O", 0.6649, 0.16, 0.6228], ["O", 0.2432, 0.9139, 0.8669], ["Nb", 0.7621, 0.3744, 0.6589], ["O", 0.8403, 0.5691, 0.8942], ["Si", 0.5958, 0.3777, 0.4695], ["Si", 0.7016, 0.0301, 0.7982], ["O", 0.6166, 0.5657, 0.5646], ["Si", 0.8696, 0.8568, 0.8496], ["O", 0.0126, 0.8782, 0.8409], ["O", 0.7353, 0.7517, 0.7007], ["O", 0.8753, 0.3454, 0.6255], ["O", 0.7924, 0.9633, 0.9652], ["O", 0.4722, 0.2985, 0.9607], ["Si", 0.0848, 0.7719, 0.6669], ["Si", 0.2134, 0.3426, 0.8818], ["Nb", 0.5098, 0.1385, 0.6519], ["O", 0.6268, 0.6268, 0.4141], ["O", 0.4827, 0.5461, 0.8074], ["O", 0.8308, 0.9926, 0.7072], ["O", 0.8213, 0.7255, 0.8341], ["O", 0.1312, 0.0681, 0.8182], ["Si", 0.9571, 0.0316, 0.6818], ["O", 0.25, 0.3088, 0.4421], ["Si", 0.113, 0.9778, 0.8557], ["O", 0.304, 0.3733, 0.7628], ["O", 0.7354, 0.9302, 0.6353], ["O", 0.1248, 0.1189, 0.4153], ["Si", 0.3481, 0.9429, 0.5881], ["O", 0.0059, 0.1725, 0.9633], ["Si", 0.3179, 0.6438, 0.7047], ["O", 0.5158, 0.3047, 0.5024], ["O", 0.8608, 0.31, 0.7169], ["Si", 0.7246, 0.7947, 0.6121], ["Si", 0.0053, 0.2687, 0.7257], ["Si", 0.1135, 0.8365, 0.5785], ["O", 0.1063, 0.7542, 0.6195], ["O", 0.8747, 0.3637, 0.988], ["O", 0.9001, 0.0972, 0.643], ["O", 0.1255, 0.6245, 0.9861], ["O", 0.3682, 0.8661, 0.4153], ["O", 0.5872, 0.081, 0.8234], ["Si", 0.1225, 0.5621, 0.8487], ["Si", 0.3872, 0.4028, 0.9405], ["O", 0.4353, 0.5283, 0.5172], ["O", 0.4158, 0.0543, 0.6134], ["O", 0.9776, 0.8836, 0.5694], ["O", 0.3556, 0.3666, 0.8953], ["O", 0.0817, 0.5033, 0.4374], ["O", 0.7942, 0.5262, 0.6852], ["Si", 0.2834, 0.7715, 0.8643], ["O", 0.8504, 0.9233, 0.5033], ["O", 0.7085, 0.5033, 0.9577], ["O", 0.7926, 0.9599, 0.8265], ["O", 0.02, 0.1289, 0.7096], ["O", 0.0598, 0.0395, 0.8966], ["O", 0.6226, 0.1256, 0.9871], ["O", 0.1913, 0.3065, 0.8369], ["O", 0.2645, 0.423, 0.9673], ["O", 0.6126, 0.643, 0.899], ["O", 0.203, 0.732, 0.6924], ["Si", 0.848, 0.9215, 0.5503], ["O", 0.9952, 0.7395, 0.4839], ["O", 0.1561, 0.6946, 0.8682], ["O", 0.4336, 0.7078, 0.6811], ["O", 0.9867, 0.8145, 0.9613], ["O", 0.5575, 0.3233, 0.8262], ["O", 0.4626, 0.3713, 0.5753], ["O", 0.8238, 0.7012, 0.6302], ["O", 0.2262, 0.5449, 0.8139], ["Nb", 0.6839, 0.9133, 0.7078], ["O", 0.8811, 0.3814, 0.414], ["Si", 0.3506, 0.6138, 0.7979], ["O", 0.3779, 0.7348, 0.8995], ["Si", 0.8425, 0.5829, 0.8461], ["Nb", 0.2789, 0.3337, 0.7124], ["O", 0.548, 0.0057, 0.6859], ["O", 0.8164, 0.0523, 0.5711], ["O", 0.2201, 0.7404, 0.4583], ["Si", 0.4855, 0.6671, 0.9231], ["O", 0.8478, 0.8719, 0.8965], ["O", 0.6493, 0.2502, 0.6905], ["O", 0.0424, 0.2704, 0.7717], ["O", 0.5257, 0.7473, 0.961], ["O", 0.751, 0.8169, 0.5663], ["O", 0.5662, 0.7331, 0.5067], ["O", 0.6529, 0.4251, 0.7631], ["O", 0.3647, 0.1633, 0.8123], ["O", 0.7916, 0.7846, 0.4429], ["Si", 0.8355, 0.6636, 0.6764], ["O", 0.6586, 0.4998, 0.4904], ["Si", 0.1104, 0.1224, 0.933], ["O", 0.2006, 0.9556, 0.5882], ["O", 0.0267, 0.3129, 0.4958], ["O", 0.3934, 0.9335, 0.5423]]}, "structure_after_r2scan": {"lattice_angstrom": [[10.88, 0.0, 0.0], [0.0, 10.88, 0.0], [0.0, 0.0, 33.724]], "sites_fractional": [["Si", 0.0223, 0.0172, 0.3979], ["Si", 0.2167, 0.2301, 0.4025], ["Si", 0.9907, 0.4706, 0.4003], ["Si", 0.2583, 0.7662, 0.4082], ["Si", 0.4746, 0.9681, 0.4055], ["Si", 0.7635, 0.2893, 0.4031], ["Si", 0.5278, 0.5201, 0.3967], ["Si", 0.7303, 0.7275, 0.4016], ["Si", 0.1203, 0.3642, 0.3579], ["Si", 0.3772, 0.1269, 0.3679], ["Si", 0.13, 0.8728, 0.3615], ["Si", 0.3643, 0.6222, 0.3664], ["Si", 0.6319, 0.3816, 0.3569], ["Si", 0.8645, 0.1268, 0.3664], ["Si", 0.6212, 0.8723, 0.3636], ["Si", 0.8823, 0.6249, 0.3645], ["Si", 0.9902, 0.2421, 0.3214], ["Si", 0.2564, 0.0026, 0.3233], ["Si", 0.0011, 0.7504, 0.3227], ["Si", 0.2482, 0.4977, 0.3228], ["Si", 0.4988, 0.248, 0.3234], ["Si", 0.7469, 0.9994, 0.3239], ["Si", 0.4937, 0.7462, 0.3237], ["Si", 0.7591, 0.5072, 0.3206], ["Si", 0.125, 0.125, 0.2823], ["Si", 0.375, 0.375, 0.2823], ["Si", 0.125, 0.625, 0.2823], ["Si", 0.375, 0.875, 0.2823], ["Si", 0.625, 0.125, 0.2823], ["Si", 0.875, 0.375, 0.2823], ["Si", 0.625, 0.625, 0.2823], ["Si", 0.875, 0.875, 0.2823], ["Si", 0.0, 0.0, 0.242], ["Si", 0.25, 0.25, 0.242], ["Si", 0.0, 0.5, 0.242], ["Si", 0.25, 0.75, 0.242], ["Si", 0.5, 0.0, 0.242], ["Si", 0.75, 0.25, 0.242], ["Si", 0.5, 0.5, 0.242], ["Si", 0.75, 0.75, 0.242], ["Si", 0.125, 0.375, 0.2016], ["Si", 0.375, 0.125, 0.2016], ["Si", 0.125, 0.875, 0.2016], ["Si", 0.375, 0.625, 0.2016], ["Si", 0.625, 0.375, 0.2016], ["Si", 0.875, 0.125, 0.2016], ["Si", 0.625, 0.875, 0.2016], ["Si", 0.875, 0.625, 0.2016], ["Si", 0.0, 0.25, 0.1613], ["Si", 0.25, 0.0, 0.1613], ["Si", 0.0, 0.75, 0.1613], ["Si", 0.25, 0.5, 0.1613], ["Si", 0.5, 0.25, 0.1613], ["Si", 0.75, 0.0, 0.1613], ["Si", 0.5, 0.75, 0.1613], ["Si", 0.75, 0.5, 0.1613], ["Si", 0.125, 0.125, 0.121], ["Si", 0.375, 0.375, 0.121], ["Si", 0.125, 0.625, 0.121], ["Si", 0.375, 0.875, 0.121], ["Si", 0.625, 0.125, 0.121], ["Si", 0.875, 0.375, 0.121], ["Si", 0.625, 0.625, 0.121], ["Si", 0.875, 0.875, 0.121], ["Si", 0.9989, 0.9995, 0.0809], ["Si", 0.2491, 0.2525, 0.0802], ["Si", 0.9964, 0.5014, 0.0804], ["Si", 0.252, 0.7495, 0.0815], ["Si", 0.4977, 0.0036, 0.0818], ["Si", 0.749, 0.2514, 0.0819], ["Si", 0.5, 0.5012, 0.0792], ["Si", 0.7508, 0.749, 0.079], ["Si", 0.1185, 0.3725, 0.0404], ["Si", 0.3773, 0.1307, 0.0403], ["Si", 0.1295, 0.8782, 0.0421], ["Si", 0.3731, 0.6267, 0.0387], ["Si", 0.6293, 0.3754, 0.0398], ["Si", 0.8709, 0.1242, 0.0422], ["Si", 0.6222, 0.8804, 0.0417], ["Si", 0.8778, 0.6265, 0.0365], ["Si", 0.9783, 0.2572, 0.0008], ["Si", 0.2676, 0.9887, 0.0022], ["Si", 0.0329, 0.7368, 0.0009], ["Si", 0.22, 0.52, 0.0023], ["Si", 0.5253, 0.2311, 0.0006], ["Si", 0.725, 0.0254, 0.0026], ["Si", 0.4725, 0.7862, 0.0031], ["Si", 0.7799, 0.4676, 0.9994], ["O", 0.3668, 0.8839, 0.9892], ["O", 0.1987, 0.2434, 0.9142], ["O", 0.9919, 0.6881, 0.6801], ["O", 0.2153, 0.0465, 0.9609], ["O", 0.3405, 0.4933, 0.6921], ["O", 0.9758, 0.9329, 0.4344], ["O", 0.1379, 0.4591, 0.8806], ["Si", 0.9067, 0.8418, 0.464], ["O", 0.3501, 0.6553, 0.7499], ["O", 0.4505, 0.5769, 0.6147], ["O", 0.4718, 0.5336, 0.9451], ["O", 0.6901, 0.9319, 0.7621], ["Nb", 0.5331, 0.9067, 0.5015], ["O", 0.9936, 0.5588, 0.8281], ["O", 0.1716, 0.7824, 0.5322], ["O", 0.6847, 0.2793, 0.4448], ["Nb", 0.2303, 0.1984, 0.7895], ["O", 0.4295, 0.2416, 0.673], ["O", 0.7862, 0.7281, 0.949], ["O", 0.7997, 0.148, 0.7713], ["O", 0.6505, 0.9874, 0.5213], ["Si", 0.5455, 0.4865, 0.5918], ["Si", 0.1339, 0.6992, 0.493], ["Si", 0.8043, 0.0632, 0.6143], ["O", 0.5709, 0.2077, 0.7561], ["O", 0.6033, 0.7614, 0.6211], ["Si", 0.8616, 0.8533, 0.9427], ["O", 0.4936, 0.432, 0.4343], ["Si", 0.534, 0.1982, 0.8035], ["O", 0.6436, 0.4271, 0.6226], ["Nb", 0.7253, 0.2748, 0.7402], ["O", 0.3778, 0.8111, 0.6127], ["O", 0.2756, 0.1631, 0.7351], ["O", 0.1479, 0.5617, 0.5078], ["O", 0.5221, 0.9907, 0.4513], ["O", 0.2741, 0.3452, 0.5224], ["O", 0.3691, 0.7374, 0.8226], ["Si", 0.7492, 0.6095, 0.9233], ["Si", 0.4692, 0.7127, 0.6324], ["Si", 0.6198, 0.4619, 0.8043], ["O", 0.1346, 0.3428, 0.6984], ["Nb", 0.1479, 0.3982, 0.4827], ["Si", 0.574, 0.5879, 0.5139], ["Si", 0.4127, 0.3847, 0.5268], ["O", 0.7389, 0.5208, 0.826], ["O", 0.0771, 0.9087, 0.6695], ["O", 0.6904, 0.1576, 0.6224], ["O", 0.2653, 0.9082, 0.8682], ["Nb", 0.7794, 0.3672, 0.6517], ["O", 0.8544, 0.5737, 0.8915], ["Si", 0.5901, 0.3738, 0.4663], ["Si", 0.7351, 0.0347, 0.7957], ["O", 0.6209, 0.5698, 0.5598], ["Si", 0.8934, 0.8665, 0.85], ["O", 0.0379, 0.878, 0.8417], ["O", 0.7557, 0.7411, 0.6975], ["O", 0.8942, 0.3311, 0.6198], ["O", 0.7936, 0.9661, 0.9641], ["O", 0.4668, 0.2942, 0.9607], ["Si", 0.1062, 0.7635, 0.6606], ["Si", 0.2311, 0.3434, 0.8809], ["Nb", 0.5353, 0.1316, 0.6514], ["O", 0.6237, 0.6268, 0.4129], ["O", 0.4982, 0.5462, 0.8013], ["O", 0.8658, 0.9738, 0.7043], ["O", 0.8376, 0.7387, 0.8338], ["O", 0.1632, 0.0616, 0.8169], ["Si", 0.9868, 0.0215, 0.6784], ["O", 0.2444, 0.3071, 0.442], ["Si", 0.139, 0.9778, 0.8558], ["O", 0.3221, 0.3675, 0.7623], ["O", 0.76, 0.9263, 0.632], ["O", 0.1208, 0.1183, 0.4141], ["Si", 0.364, 0.9386, 0.5882], ["O", 0.0181, 0.1819, 0.9605], ["Si", 0.3398, 0.638, 0.7025], ["O", 0.5083, 0.3041, 0.4995], ["O", 0.891, 0.3047, 0.7134], ["Si", 0.7388, 0.7947, 0.6079], ["Si", 0.0337, 0.2606, 0.7224], ["Si", 0.1259, 0.8402, 0.5739], ["O", 0.1206, 0.7492, 0.6129], ["O", 0.882, 0.3639, 0.9871], ["O", 0.927, 0.0878, 0.64], ["O", 0.1274, 0.6284, 0.9855], ["O", 0.367, 0.8673, 0.4141], ["O", 0.6206, 0.0878, 0.8203], ["Si", 0.134, 0.5609, 0.8457], ["Si", 0.3949, 0.4092, 0.9413], ["O", 0.4348, 0.5303, 0.514], ["O", 0.4372, 0.0455, 0.6139], ["O", 0.9893, 0.8909, 0.5682], ["O", 0.3678, 0.3874, 0.8946], ["O", 0.0765, 0.5019, 0.4372], ["O", 0.8178, 0.5161, 0.6788], ["Si", 0.3004, 0.7646, 0.8645], ["O", 0.87, 0.9297, 0.5004], ["O", 0.7255, 0.5038, 0.9556], ["O", 0.8297, 0.9756, 0.8255], ["O", 0.0493, 0.1215, 0.7055], ["O", 0.0842, 0.0487, 0.8945], ["O", 0.625, 0.1267, 0.9859], ["O", 0.2237, 0.2951, 0.8365], ["O", 0.2684, 0.4377, 0.965], ["O", 0.6246, 0.6416, 0.8986], ["O", 0.2226, 0.7128, 0.6848], ["Si", 0.8612, 0.926, 0.5471], ["O", 0.9934, 0.7339, 0.4803], ["O", 0.1724, 0.6884, 0.8671], ["O", 0.4563, 0.7061, 0.6803], ["O", 0.9942, 0.8227, 0.9624], ["O", 0.5798, 0.3291, 0.8227], ["O", 0.467, 0.3759, 0.5723], ["O", 0.8299, 0.6911, 0.6246], ["O", 0.2399, 0.5426, 0.8114], ["Nb", 0.713, 0.905, 0.7079], ["O", 0.877, 0.3806, 0.4135], ["Si", 0.3639, 0.6134, 0.7956], ["O", 0.3902, 0.7207, 0.8996], ["Si", 0.8564, 0.5943, 0.8439], ["Nb", 0.3054, 0.3264, 0.7113], ["O", 0.5829, 0.0045, 0.6863], ["O", 0.8289, 0.0565, 0.568], ["O", 0.2178, 0.7349, 0.4539], ["Si", 0.5009, 0.6634, 0.9246], ["O", 0.8675, 0.8842, 0.8964], ["O", 0.6735, 0.2536, 0.6876], ["O", 0.0705, 0.2605, 0.7687], ["O", 0.5365, 0.7517, 0.961], ["O", 0.7655, 0.8188, 0.5621], ["O", 0.5707, 0.732, 0.5014], ["O", 0.6806, 0.4293, 0.7602], ["O", 0.396, 0.1585, 0.8081], ["O", 0.7844, 0.7856, 0.4431], ["Si", 0.8515, 0.6565, 0.6707], ["O", 0.6563, 0.495, 0.4865], ["Si", 0.1275, 0.1285, 0.9329], ["O", 0.2168, 0.9555, 0.5853], ["O", 0.0227, 0.3135, 0.4955], ["O", 0.4164, 0.9288, 0.5434]]}, "definitions": "The barrier for holes is the channel's valence edge less the insulator's, and that for electrons is the insulator's conduction edge less the channel's. By our own rule, the glass's valence edge passes over one filled level for every 20 anions, which in oxides usually puts it 0.2 to 0.7 eV under the highest, and with nitrogen can put it further. Its conduction edge passes over up to as many empty levels that are spread over fewer than ten atoms.", "notes_on_the_results": {"why_null": "Most of this design's stacks have no gap, so charge can cross their interfaces and pin the line-up. The mean barriers are left null, as are those of each stack with no gap."}, "run_times": ["r²SCAN and HSE06 on the channel's crystal in our DFT code (8 atoms): 26 s on 16 vCPUs (Intel Xeon).", "melt, quench and vibrations of the glass with PET-MAD, 6 runs (124 atoms): 2,899 to 3,081 s each on 4 vCPUs (AMD EPYC).", "r²SCAN relaxation of the glass in our DFT code, 6 runs (124 atoms): 140 to 520 s each on 16 vCPUs (AMD EPYC, Intel Xeon).", "levels of the glass in our DFT code, once with HSE06 and twice with dielectric-dependent PBE0, 6 runs (124 atoms): 265 to 949 s each on 16 vCPUs (AMD EPYC, Intel Xeon).", "melt and quench of the insulator on the channel with PET-MAD, 10 runs (228 atoms): 912 to 1,240 s each on 16 vCPUs (AMD EPYC).", "r²SCAN relaxation of the stack in our DFT code, 10 runs (228 atoms): 105 to 507 s each on 16 vCPUs (AMD EPYC, Intel Xeon)."]}